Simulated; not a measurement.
{"formula": "AuAsSe", "space_group": "Pca2_1", "property": "infrared spectrum", "method": {"name": "r²SCAN+rVV10, from the harmonic vibrations at Γ and the Born charges, with the response to a field in r²SCAN", "program": "dft", "known_error": "In our tests of r²SCAN on 200 measured infrared and Raman lines of 41 crystals, half of the frequencies were within 1.6% and nine in ten within 7%, soft ones worst, but no intensity was compared with a measurement."}, "notes": ["By symmetry, the optical modes are 9A2, seen in Raman spectra alone; and 8A1 + 8B1 + 8B2, seen in both Raman and infrared spectra.", "Only a few kinds of bond are examined in naming a mode's motion, so it may also stretch others.", "The lines are at their harmonic, transverse frequencies. Stability away from Γ wasn't calculated. Intensities are areas, averaged over directions and for a mole of the formula as it's written. A relative one has the largest as 100, and is null where symmetry forbids the line. Brackets give the direction of the field that is absorbed. Only the main shares of the kinetic energy are given.", "The values leave out spin–orbit coupling.", "The remaining notes are on the crystal's structure and ground state.", "The crystal lies 16 meV per atom above another structure of this formula, one from our own calculations in space group Pbca."], "caution": "Some of these results are doubtful; see the notes after them.", "values": {"infrared_active_lines": 24, "strongest_line_cm-1": 257, "its_intensity_km_per_mol": 51.1, "total_intensity_km_per_mol": 207, "highest_polar_longitudinal_frequency_cm-1": 261, "lines": [{"frequency_cm-1": 20, "symmetry": "B1 (∥ a)", "relative_intensity": 0, "raman_active": true, "kinetic_energy": "Au 58%, Se 21%, As 21%"}, {"frequency_cm-1": 26, "symmetry": "A2", "relative_intensity": null, "raman_active": true, "kinetic_energy": "Au 57%, As 22%, Se 21%"}, {"frequency_cm-1": 42, "symmetry": "B2 (∥ b)", "relative_intensity": 0, "raman_active": true, "kinetic_energy": "Au 81%"}, {"frequency_cm-1": 58, "symmetry": "A2", "relative_intensity": null, "raman_active": true, "kinetic_energy": "Au 96%"}, {"frequency_cm-1": 60, "symmetry": "A1 (∥ c)", "relative_intensity": 0, "raman_active": true, "kinetic_energy": "Au 94%"}, {"frequency_cm-1": 91, "symmetry": "A2", "relative_intensity": null, "raman_active": true, "kinetic_energy": "Se 58%, As 37%"}, {"frequency_cm-1": 93, "symmetry": "B2 (∥ b)", "relative_intensity": 20, "raman_active": true, "kinetic_energy": "Au 64%, As 20%, Se 15%"}, {"frequency_cm-1": 94, "symmetry": "A1 (∥ c)", "relative_intensity": 10, "raman_active": true, "kinetic_energy": "Se 59%, As 35%"}, {"frequency_cm-1": 95, "symmetry": "B1 (∥ a)", "relative_intensity": 0, "raman_active": true, "kinetic_energy": "Au 71%, As 16%"}, {"frequency_cm-1": 100, "symmetry": "A2", "relative_intensity": null, "raman_active": true, "kinetic_energy": "Au 74%"}, {"frequency_cm-1": 101, "symmetry": "A1 (∥ c)", "relative_intensity": 15, "raman_active": true, "kinetic_energy": "Au 74%"}, {"frequency_cm-1": 104, "symmetry": "B1 (∥ a)", "relative_intensity": 3, "raman_active": true, "kinetic_energy": "Au 39%, Se 36%, As 25%"}, {"frequency_cm-1": 112, "symmetry": "B2 (∥ b)", "relative_intensity": 2, "raman_active": true, "kinetic_energy": "Se 49%, As 29%, Au 22%"}, {"frequency_cm-1": 152, "symmetry": "B2 (∥ b)", "relative_intensity": 5, "raman_active": true, "kinetic_energy": "Se 60%, As 36%"}, {"frequency_cm-1": 154, "symmetry": "B1 (∥ a)", "relative_intensity": 4, "raman_active": true, "kinetic_energy": "Se 61%, As 36%"}, {"frequency_cm-1": 155, "symmetry": "A1 (∥ c)", "relative_intensity": 9, "raman_active": true, "kinetic_energy": "Se 63%, As 31%"}, {"frequency_cm-1": 157, "symmetry": "A2", "relative_intensity": null, "raman_active": true, "kinetic_energy": "Se 64%, As 30%"}, {"frequency_cm-1": 186, "symmetry": "A2", "relative_intensity": null, "raman_active": true, "kinetic_energy": "Se 67%, As 28%"}, {"frequency_cm-1": 186, "symmetry": "A1 (∥ c)", "relative_intensity": 96, "raman_active": true, "kinetic_energy": "Se 67%, As 29%"}, {"frequency_cm-1": 194, "symmetry": "A1 (∥ c)", "relative_intensity": 0, "raman_active": true, "kinetic_energy": "As 56%, Au 31%", "motion": "stretches Au–As"}, {"frequency_cm-1": 198, "symmetry": "A2", "relative_intensity": null, "raman_active": true, "kinetic_energy": "As 60%, Au 26%", "motion": "stretches Au–As"}, {"frequency_cm-1": 200, "symmetry": "B2 (∥ b)", "relative_intensity": 13, "raman_active": true, "kinetic_energy": "Se 57%, Au 24%, As 20%"}, {"frequency_cm-1": 201, "symmetry": "B1 (∥ a)", "relative_intensity": 1, "raman_active": true, "kinetic_energy": "As 46%, Au 39%, Se 15%", "motion": "stretches Au–As"}, {"frequency_cm-1": 202, "symmetry": "B2 (∥ b)", "relative_intensity": 31, "raman_active": true, "kinetic_energy": "Se 38%, As 31%, Au 31%"}, {"frequency_cm-1": 202, "symmetry": "B1 (∥ a)", "relative_intensity": 0, "raman_active": true, "kinetic_energy": "Se 83%"}, {"frequency_cm-1": 226, "symmetry": "A2", "relative_intensity": null, "raman_active": true, "kinetic_energy": "As 55%, Au 32%", "motion": "stretches Au–As"}, {"frequency_cm-1": 227, "symmetry": "A1 (∥ c)", "relative_intensity": 0, "raman_active": true, "kinetic_energy": "As 57%, Au 29%", "motion": "stretches Au–As"}, {"frequency_cm-1": 227, "symmetry": "B1 (∥ a)", "relative_intensity": 2, "raman_active": true, "kinetic_energy": "As 77%, Au 20%", "motion": "stretches Au–As"}, {"frequency_cm-1": 228, "symmetry": "B2 (∥ b)", "relative_intensity": 5, "raman_active": true, "kinetic_energy": "As 79%, Au 18%", "motion": "stretches Au–As"}, {"frequency_cm-1": 247, "symmetry": "A2", "relative_intensity": null, "raman_active": true, "kinetic_energy": "As 52%, Se 48%", "motion": "stretches As–Se"}, {"frequency_cm-1": 247, "symmetry": "A1 (∥ c)", "relative_intensity": 82, "raman_active": true, "kinetic_energy": "As 52%, Se 48%", "motion": "stretches As–Se"}, {"frequency_cm-1": 256, "symmetry": "B1 (∥ a)", "relative_intensity": 8, "raman_active": true, "kinetic_energy": "As 53%, Se 46%", "motion": "stretches As–Se"}, {"frequency_cm-1": 257, "symmetry": "B2 (∥ b)", "relative_intensity": 100, "raman_active": true, "kinetic_energy": "As 54%, Se 46%", "motion": "stretches As–Se"}]}, "structure": {"cell": {"a": 8.079, "b": 5.978, "c": 5.791}, "sites": [["Au", "4a", 0.0025, 0.2413, 0], ["As", "4a", 0.1003, 0.1348, 0.3932], ["Se", "4a", 0.0964, 0.6386, 0.1003]], "relaxed_in": "r²SCAN+rVV10", "starting_structure": "a calculated one from the Open Quantum Materials Database"}, "ground_state": {"method": "r²SCAN+rVV10", "program": "dft", "energy_above_hull_meV_per_atom": 16, "magnetic_order": "none"}, "notes_on_the_results": {"notes": ["The second strongest line, at 186 cm⁻¹, is 96% as strong as the strongest, so a small error could make them change places.", "The Born charges, as means over directions and each element's atoms, are 0.08 for Au, 1.28 for As and −1.36 for Se. A line's dipole needn't follow from the mean Born charges, since their principal values run from −0.22 to 0.54 for Au, from 0.12 to 2.77 for As and from −2.27 to −0.51 for Se.", "The lowest vibration at Γ, at 20 cm⁻¹, is too near zero to tell whether the crystal would distort.", "The remaining notes are on the crystal's structure and ground state.", "In r²SCAN+rVV10, a gap as narrow as this crystal's is often half the real one, or less."]}, "run_times": {"this_property": ["r²SCAN+rVV10 finite-difference Γ-point phonons with their ground state (12 atoms, 150 k-points): 5.2 min on 16 vCPUs (Intel Xeon).", "r²SCAN DFPT permittivity and Born charges with their ground state (12 atoms, 150 k-points, further k-points of its own for the field's response): 87 s on 16 vCPUs (AMD EPYC).", "Together these used 1.8 vCPU-hours."]}}